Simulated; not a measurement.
{"material": "amorphous Nb₀.₆Ta₀.₄O₂.₅ on Ge", "family": "amorphous insulators on silicon, germanium and other cubic channels", "design": {"channel": "Ge", "host": "Nb", "guest": "Ta", "share": 0.4, "nitrogen": 0}, "what": "one cell of amorphous Nb₀.₆Ta₀.₄O₂.₅", "formula": "Nb17Ta11O70", "method": "Quenched from the melt with the learned potential PET-MAD, which also gave the vibrations, and relaxed with its cell in r²SCAN (our DFT code). The gap with vibrations is from one snapshot, so its difference from the gap at rest is noisy. A gap is at Γ. It passes over one filled level for every 20 anions, and up to as many empty ones that are spread over fewer than ten atoms. Our DFT code is version 0.2.0, and VASP is version 6.6.1, in our patched build r10. PET-MAD gives forces in two ways, as the gradient of its energy and by a quicker direct prediction, which needn't agree with it. This cell was quenched with the gradient, and the glasses in the method's own check against measurements with the direct forces. The optical permittivity is from r²SCAN in VASP.", "check_against_measurements": {"summary": "This method failed its check, against internal photoemission from one group on 12 channels and photoemission from seven groups on silicon. Between channels, a change in the insulator's conduction edge over the channel's valence edge was 0.68 eV off (root mean square), where 0.5 was allowed and predicting no change gives 0.70. A change of insulator was 0.69 eV off for electrons, against 0.64, and 0.87 for holes, against 0.92. Without silica, both were about twice as far off as predicting no change. Against internal photoemission, the conduction edges of insulators other than silica lay 0.5 eV too low on silicon, on average, and 0.5 eV too high on germanium. Barriers for holes were 0.7 eV too high on average, and Al₂O₃'s and HfO₂'s on silicon 0.9 to 2.3 eV too high. Nine of the alloy channels weren't compared, SiGe among them. The channel's gap, which the barrier for electrons subtracts, is unchecked, as are the density, the permittivity and the bonds.", "properties": {}}, "caveats": ["By our own rule, a cell is partly crystallised if its cations' strongest Bragg peak is over half a perfect crystal's. Glassy ones have 0.15 to 0.4 of it, and some lie between.", "The hybrid's gaps of these glasses can miss those of real films by about 2 eV either way. Silica's is 9.9 eV against a measured 8.9 (Afanas'ev and Stesmans, 2000)."], "quench_ps": 14.1, "partly_crystallised": false, "density_g_cm3": 4.631, "optical_permittivity_zz": 3.892, "gap_ev": {"r2scan": 3.551, "hse06": 4.593, "dielectric_dependent_pbe0": 5.421, "dielectric_dependent_pbe0_with_vibrations": 5.091}, "cations": {"Nb": {"anions_around": 5.235, "median_bond_angstrom": 1.924}, "Ta": {"anions_around": 5.091, "median_bond_angstrom": 1.928}}, "largest_force_left_ev_angstrom": 0.045, "structure_from_learned_potential": {"lattice_angstrom": [[11.898, 0.0, 0.0], [0.0, 11.898, 0.0], [0.0, 0.0, 11.898]], "sites_fractional": [["Nb", 0.8024, 0.818, 0.2701], ["Nb", 0.7514, 0.5303, 0.2283], ["Nb", 0.9134, 0.3287, 0.8774], ["O", 0.1893, 0.8413, 0.586], ["Ta", 0.3417, 0.469, 0.1348], ["O", 0.4837, 0.3299, 0.591], ["O", 0.2651, 0.0664, 0.0846], ["Nb", 0.4254, 0.9282, 0.3011], ["O", 0.5168, 0.0192, 0.3921], ["O", 0.8283, 0.991, 0.5368], ["O", 0.3663, 0.5572, 0.2552], ["O", 0.6798, 0.019, 0.8802], ["O", 0.7801, 0.3908, 0.7782], ["Nb", 0.1645, 0.763, 0.455], ["O", 0.5313, 0.6136, 0.796], ["O", 0.0497, 0.6567, 0.4792], ["O", 0.6114, 0.1075, 0.5738], ["O", 0.9749, 0.4681, 0.5196], ["O", 0.5133, 0.9052, 0.9549], ["O", 0.6032, 0.2037, 0.0342], ["O", 0.9752, 0.1283, 0.6347], ["O", 0.4812, 0.3851, 0.128], ["Nb", 0.0389, 0.4437, 0.1193], ["O", 0.3142, 0.3476, 0.7391], ["Ta", 0.1131, 0.0099, 0.2952], ["O", 0.8218, 0.2746, 0.5577], ["Ta", 0.6694, 0.0061, 0.4569], ["Ta", 0.5533, 0.5722, 0.9557], ["O", 0.8119, 0.1098, 0.0495], ["O", 0.0093, 0.0465, 0.4023], ["O", 0.6282, 0.7123, 0.9711], ["O", 0.7839, 0.8848, 0.0321], ["O", 0.8391, 0.1747, 0.8154], ["O", 0.4375, 0.9538, 0.1513], ["O", 0.819, 0.5496, 0.3725], ["Ta", 0.6648, 0.8613, 0.929], ["Ta", 0.4461, 0.6698, 0.6773], ["O", 0.982, 0.9907, 0.9349], ["O", 0.2784, 0.9631, 0.3346], ["O", 0.0135, 0.2099, 0.8995], ["Ta", 0.3469, 0.4149, 0.5889], ["O", 0.9869, 0.4397, 0.9683], ["O", 0.8987, 0.5109, 0.1648], ["O", 0.7519, 0.6943, 0.1941], ["Nb", 0.5281, 0.1976, 0.6673], ["Nb", 0.2101, 0.8444, 0.7564], ["Ta", 0.0757, 0.3867, 0.4319], ["Ta", 0.7114, 0.166, 0.9131], ["O", 0.9192, 0.8943, 0.204], ["O", 0.3938, 0.1375, 0.701], ["Nb", 0.3759, 0.9842, 0.9902], ["O", 0.5112, 0.6737, 0.5359], ["O", 0.0818, 0.4503, 0.2934], ["O", 0.5938, 0.5733, 0.3204], ["O", 0.2141, 0.3688, 0.513], ["O", 0.3369, 0.5584, 0.6615], ["Ta", 0.8913, 0.6268, 0.4963], ["Ta", 0.1945, 0.2022, 0.128], ["O", 0.2357, 0.2587, 0.9691], ["O", 0.1865, 0.1532, 0.2842], ["O", 0.6531, 0.5323, 0.0838], ["O", 0.1455, 0.7228, 0.7957], ["O", 0.6603, 0.8823, 0.5579], ["O", 0.4634, 0.7769, 0.3239], ["Nb", 0.796, 0.8713, 0.657], ["O", 0.7097, 0.3766, 0.2112], ["Nb", 0.899, 0.1383, 0.4925], ["O", 0.3931, 0.1129, 0.9088], ["O", 0.856, 0.7585, 0.4012], ["O", 0.692, 0.9172, 0.3165], ["O", 0.8835, 0.9605, 0.745], ["O", 0.0529, 0.289, 0.1278], ["O", 0.109, 0.8473, 0.3323], ["O", 0.7813, 0.3165, 0.9805], ["O", 0.7667, 0.1254, 0.4008], ["O", 0.2802, 0.8987, 0.9042], ["O", 0.6061, 0.2232, 0.7987], ["Nb", 0.9087, 0.9956, 0.0662], ["Nb", 0.8535, 0.4004, 0.6449], ["Nb", 0.0006, 0.0812, 0.7866], ["O", 0.9994, 0.2565, 0.4188], ["O", 0.7028, 0.8184, 0.7801], ["O", 0.1623, 0.1561, 0.7664], ["O", 0.1831, 0.506, 0.0946], ["O", 0.2909, 0.6865, 0.4281], ["O", 0.4078, 0.5646, 0.0162], ["O", 0.7986, 0.5454, 0.5996], ["Nb", 0.2855, 0.2161, 0.8254], ["Nb", 0.6274, 0.3544, 0.0717], ["O", 0.9834, 0.3734, 0.7323], ["Nb", 0.4636, 0.6208, 0.3806], ["O", 0.0503, 0.0503, 0.153], ["O", 0.4086, 0.4887, 0.4632], ["O", 0.8782, 0.7467, 0.6126], ["O", 0.283, 0.322, 0.1788], ["O", 0.1009, 0.9586, 0.7594], ["O", 0.374, 0.7989, 0.7158], ["O", 0.5816, 0.4212, 0.9242]]}, "structure_after_r2scan": {"lattice_angstrom": [[11.702, 0.345, -0.096], [0.345, 12.331, 0.009], [-0.096, 0.009, 11.665]], "sites_fractional": [["Nb", 0.8063, 0.8063, 0.2497], ["Nb", 0.7452, 0.5303, 0.2327], ["Nb", 0.9065, 0.3174, 0.8779], ["O", 0.1613, 0.8245, 0.6095], ["Ta", 0.3382, 0.483, 0.1321], ["O", 0.4949, 0.3388, 0.5921], ["O", 0.2749, 0.0794, 0.0857], ["Nb", 0.4358, 0.9208, 0.2944], ["O", 0.5256, 0.0089, 0.3824], ["O", 0.8371, 0.9993, 0.5326], ["O", 0.3539, 0.571, 0.2539], ["O", 0.6794, 0.0145, 0.8935], ["O", 0.7721, 0.3864, 0.7767], ["Nb", 0.156, 0.7622, 0.4679], ["O", 0.5325, 0.6078, 0.7879], ["O", 0.0562, 0.6461, 0.4697], ["O", 0.6174, 0.1111, 0.5627], ["O", 0.98, 0.4691, 0.5265], ["O", 0.5064, 0.9013, 0.9326], ["O", 0.5955, 0.2139, 0.0385], ["O", 0.9678, 0.1344, 0.6411], ["O", 0.481, 0.4001, 0.1288], ["Nb", 0.0355, 0.4454, 0.1152], ["O", 0.3126, 0.3499, 0.7344], ["Ta", 0.1217, 0.0198, 0.3041], ["O", 0.8163, 0.2874, 0.5524], ["Ta", 0.6838, 0.0107, 0.4453], ["Ta", 0.5526, 0.5762, 0.9537], ["O", 0.8063, 0.0954, 0.063], ["O", 0.0211, 0.0624, 0.4164], ["O", 0.6282, 0.7108, 0.9598], ["O", 0.7659, 0.8781, 0.052], ["O", 0.8325, 0.1691, 0.8236], ["O", 0.4517, 0.9445, 0.1416], ["O", 0.8197, 0.5456, 0.3768], ["Ta", 0.6617, 0.8572, 0.9264], ["Ta", 0.436, 0.6623, 0.6734], ["O", 0.9743, 0.9811, 0.9399], ["O", 0.2873, 0.9651, 0.3246], ["O", 0.0126, 0.1995, 0.9071], ["Ta", 0.3498, 0.4166, 0.5877], ["O", 0.9738, 0.429, 0.964], ["O", 0.896, 0.5157, 0.1612], ["O", 0.7322, 0.6876, 0.1985], ["Nb", 0.5352, 0.2012, 0.6609], ["Nb", 0.2011, 0.8365, 0.7796], ["Ta", 0.0759, 0.3846, 0.4317], ["Ta", 0.7093, 0.1547, 0.9278], ["O", 0.937, 0.8423, 0.1784], ["O", 0.3958, 0.1518, 0.6808], ["Nb", 0.3701, 0.981, 0.9892], ["O", 0.5137, 0.672, 0.5367], ["O", 0.0771, 0.4449, 0.2898], ["O", 0.5904, 0.5653, 0.3208], ["O", 0.2229, 0.3658, 0.5043], ["O", 0.3298, 0.5551, 0.6635], ["Ta", 0.8959, 0.6264, 0.4965], ["Ta", 0.2133, 0.2225, 0.126], ["O", 0.2474, 0.2635, 0.9648], ["O", 0.1823, 0.1588, 0.2757], ["O", 0.6527, 0.5328, 0.0808], ["O", 0.1228, 0.7348, 0.829], ["O", 0.6744, 0.8894, 0.5474], ["O", 0.4687, 0.7725, 0.3199], ["Nb", 0.8083, 0.8769, 0.6512], ["O", 0.7122, 0.3811, 0.2118], ["Nb", 0.898, 0.1499, 0.4917], ["O", 0.3756, 0.0935, 0.8861], ["O", 0.8558, 0.7461, 0.3888], ["O", 0.7228, 0.9298, 0.3037], ["O", 0.8963, 0.9615, 0.7413], ["O", 0.0621, 0.2929, 0.1222], ["O", 0.11, 0.8648, 0.3571], ["O", 0.7772, 0.3075, 0.986], ["O", 0.7706, 0.1332, 0.3919], ["O", 0.2702, 0.8862, 0.9311], ["O", 0.6011, 0.2123, 0.8038], ["Nb", 0.9059, 0.9755, 0.0733], ["Nb", 0.8488, 0.4062, 0.6444], ["Nb", 0.0, 0.0805, 0.7899], ["O", 0.9977, 0.2627, 0.4238], ["O", 0.717, 0.8285, 0.777], ["O", 0.1567, 0.1704, 0.7567], ["O", 0.1747, 0.5101, 0.0853], ["O", 0.2979, 0.702, 0.4461], ["O", 0.4046, 0.5756, 0.0145], ["O", 0.8047, 0.5559, 0.6083], ["Nb", 0.2849, 0.217, 0.8129], ["Nb", 0.6283, 0.3587, 0.0684], ["O", 0.9786, 0.3605, 0.7335], ["Nb", 0.4595, 0.6223, 0.3825], ["O", 0.0332, 0.0239, 0.1712], ["O", 0.4066, 0.4963, 0.4621], ["O", 0.8901, 0.7511, 0.6061], ["O", 0.2922, 0.3365, 0.1845], ["O", 0.1186, 0.9743, 0.7732], ["O", 0.36, 0.7851, 0.7281], ["O", 0.5781, 0.4268, 0.9209]]}, "run_times": ["r²SCAN and HSE06 on the channel's crystal in our DFT code (8 atoms): 44 s on 16 vCPUs (Intel Xeon).", "melt and quench of the insulator on the channel with PET-MAD, 10 runs (223 atoms): 529 to 1,405 s each on 16 vCPUs (AMD EPYC, Intel Xeon).", "r²SCAN relaxation of the stack in our DFT code, 10 runs (223 atoms): 254 to 591 s each on 16 vCPUs (AMD EPYC, Intel Xeon).", "melt, quench and vibrations of the glass with PET-MAD, on its energy's gradient, 6 runs (98 atoms): 3,064 to 4,422 s each on 4 vCPUs (AMD EPYC).", "r²SCAN relaxation of the glass in our DFT code, 6 runs (98 atoms): 240 to 503 s each on 16 vCPUs (AMD EPYC, Intel Xeon).", "levels of the glass in our DFT code, once with HSE06 and twice with dielectric-dependent PBE0, 6 runs (98 atoms): 241 to 470 s each on 16 vCPUs (AMD EPYC, Intel Xeon)."]}